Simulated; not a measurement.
{"formula": "Sr2PdTiO6", "space_group": "I4/m", "property": "band gap under pressure", "method": {"name": "r²SCAN, from cells of slightly less and more volume with the shape and atoms relaxed, at 0 K", "program": "dft", "known_error": "In our tests of r²SCAN on nine mostly stiff crystals without moments, the gap's dE/d ln V was on average 1.0 eV from the measured one and its dE/dP 7 meV per GPa, though a soft crystal's error per GPa can be many times that."}, "caution": "Some of these results are doubtful; see the notes after them.", "structure": {"cell": {"a": 5.511, "c": 7.886}, "sites": [["Sr", "4d", 0, 0.5, 0.25], ["Pd", "2a", 0, 0, 0], ["Ti", "2b", 0, 0, 0.5], ["O", "4e", 0, 0, 0.2524], ["O", "8h", 0.2202, 0.2856, 0]], "relaxed_in": "r²SCAN", "starting_structure": "a calculated one, made by putting other elements into a structure from the Materials Project or the Crystallography Open Database and relaxing it with the learned potential PET-OMat"}, "values": {"gap_slope_with_pressure_meV_per_GPa": 17.2, "gap_slope_with_log_volume_eV": -3.09, "least_direct_gap_slope_with_log_volume_eV": -3.17, "hydrostatic_bulk_modulus_GPa": 180}, "ground_state": {"method": "r²SCAN", "program": "dft", "energy_above_hull_meV_per_atom": 4, "band_gap_eV": 1.04, "magnetic_order": "none"}, "notes_on_the_results": {"notes": ["With 2% less and more volume (steps of 0.02 in ln V), and the shape and atoms relaxed, the pressure changes by +3.76 and −3.43 GPa, which is a bulk modulus of 180 GPa. Each 1% of volume changes a by 0.35% and c by 0.31%.", "The r²SCAN gap changes by +62 meV when squeezed and by −61 meV when stretched, so dE/d ln V is −3.09 eV and dE/dP is 17.2 meV per GPa.", "The least direct gap changes by +64 meV when squeezed and by −63 meV when stretched, so its dE/d ln V is −3.17 eV and its dE/dP is 17.6 meV per GPa.", "Its elastic constants didn't settle whether the structure is mechanically stable, and these results are for it with its symmetry kept.", "The remaining notes are on the crystal's structure and ground state.", "In our tests on compounds of Rh, Ir, Pd, Pt or Au with oxygen or a halogen, so narrow a gap in r²SCAN was typically 45 to 65% narrower than HSE06's, which may itself be too wide."]}, "run_times": {"this_property": ["r²SCAN relaxation in a fixed cell, 5 runs (10 atoms, 300 k-points): from 7 s (2 steps) to 11 s (3 steps) on 16 vCPUs (AMD EPYC), summing to 42 s.", "r²SCAN single point with band energies, 3 runs (10 atoms, bands at 35 k-points): from 8 s (75 k-points) to 12 s (4×4×4 k-mesh) on 4 vCPUs (AMD EPYC), summing to 30 s.", "Together these used 13 vCPU-minutes."]}}